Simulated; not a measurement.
{"formula": "KCN", "space_group": "Pmmn", "property": "relaxed structure and ground state", "method": {"name": "BEEF-vdW", "program": "VASP 6.6.1", "in_general": "The crystal is relaxed with density functional theory in VASP, a plane-wave PAW code, using BEEF-vdW, a nonlocal van der Waals functional that was trained on molecules, solids and surfaces, with spin. DFT starts from a learned potential's guess (PET-MAD or PET-OMat) where that lies near the starting structure, and from the starting structure too where the guess goes far. A few collinear magnetic orders are tried wherever a moment survives, and the relaxation keeps the starting symmetry unless such an order lowers it. All this is at 0 K, for perfectly ordered crystals, without zero-point energy, spin–orbit coupling or a Hubbard U. VASP gives the energies, forces and stresses, and our own optimiser moves the atoms and the cell, with the stress corrected for the finite cutoff.", "caveats": ["At room temperature it is cubic, with its CN ions oriented at random. This is the ordered orthorhombic form that it takes when cold."]}, "values": {"volume_Å3_per_atom": 24.09, "density_g_per_cm3": 1.5, "formation_energy_eV_per_atom": -0.404, "band_gap_eV": 5.44, "least_direct_gap_eV": 5.64, "magnetic_order": "none"}, "structure": {"origin_choice": 2, "cell": {"a": 4.282, "b": 6.269, "c": 5.383}, "sites": [["K", "2a", 0.25, 0.25, 0.2286], ["C", "2b", 0.25, 0.75, 0.3556], ["N", "2b", 0.25, 0.75, 0.1371]], "relaxed_in": "BEEF-vdW", "starting_structure": "a calculated one from the Materials Cloud three-dimensional crystals database, as copied in the data set Massive Atomic Diversity", "before_relaxation": {"space_group": "Pmmn", "origin_choice": 2, "cell": {"a": 4.145, "b": 6.061, "c": 5.267}, "sites": [["K", "2a", 0.25, 0.25, 0.2275], ["C", "2b", 0.25, 0.75, 0.3602], ["N", "2b", 0.25, 0.75, 0.1366]]}}, "notes_on_the_results": {"notes": ["Relaxed KCN: space group Pmmn, 6 atoms in the primitive cell, 24.09 Å³ per atom, 1.50 g/cm³", "Neighbours: K has 4 N (2 at 2.91 and 2 at 3.17 Å) and 4 C (2 at 3.10 and 2 at 3.21 Å) [2 more C at 3.80 Å]. C has 1 N at 1.18 Å and 4 K (2 at 3.10 and 2 at 3.21 Å). N has 1 C at 1.18 Å and 4 K (2 at 2.91 and 2 at 3.17 Å).", "Formation energy: −0.404 eV per atom, from bcc K (space group Im-3m), graphite (space group P6_3/mmc) and N₂ molecules.", "Magnetism: no moments survive from a start with parallel spins.", "Band gap (BEEF-vdW): 5.44 eV, indirect, from the zone-boundary point k = (0, 0, 0.5) to Γ. The least direct gap is 5.64 eV, at a point near k = (0, 0, 0.27). Here k is in the reciprocal axes of the conventional cell."]}, "run_times": {"this_calculation": ["VASP, BEEF-vdW single point, 2 runs (6 atoms): 26 s (36 k-points, spin-polarised, light settings) and 26 s (144 k-points) on 16 vCPUs (AMD EPYC).", "The learned potential PET-OMat, finite-difference Hessian to precondition DFT's relaxation (6 atoms): 8 s on 4 vCPUs (AMD EPYC).", "VASP, BEEF-vdW relaxation (6 atoms, 36 k-points, 3 steps): 36 s on 16 vCPUs (AMD EPYC).", "VASP, BEEF-vdW single point with band energies (6 atoms, 72 k-points, bands at 141 k-points): 70 s on 16 vCPUs (Intel Xeon).", "Together these used 43 vCPU-minutes."]}}